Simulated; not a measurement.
{"material": "amorphous SiO₂/largely crystalline HfO₂ with an oxide layer of Sc", "family": "dipole layers between amorphous silica and largely crystalline hafnia", "design": {"dopant": "Sc", "codopant": null, "share": 50}, "added_cations_1e14_per_cm2": {"Sc": 7.26}, "method": "Learned potentials made this structure. NEP89 quenched the two films, and PET-MAD relaxed them, and then, with every mass set to 25 u, melted the middle of the stack at 5000 K, held it at 3200 K for 4.5 ps, cooled it to 1400 K in 9 ps and then to 100 K, and relaxed it. r²SCAN at 500 eV (PAW, Γ point, dipole correction) then relaxed it for up to 12 steps, towards 0.12 eV/Å. Atoms tagged 0 stayed where the potentials put them, and those tagged 2 moved as one body. The undoped stacks' and crystalline oxides' values were calculated beforehand in the DFT code, with the same PAW files. A threshold shift is the vacuum step of a blank, which is the same stack with a layer of HfO₂, less this stack's.", "check_against_measurements": "This method missed its check: for six elements, differences between mean shifts were 0.32 V off, where 0.25 was allowed and predicting no change gives 0.44. That supports a large change's direction, and not its size. The other quantities are unchecked. Measured with Sc alone, in other stacks: −0.05 V for a whole film of its oxide, with fixed charge taken out (Adachi et al., ECS Transactions 11(4), 157, 2007).", "limits": "There is no silicon channel, gate metal or fixed charge, and the layer was put at the interface by hand. The potentials have no explicit long-range electrostatics. PET-MAD's energies favour large dipoles more than r²SCAN's do, so it probably exaggerates differences between layers. The slab's free faces can set its gap. The melt's height is fixed by an assumed volume for each oxide, which the added thickness mostly repeats.", "note": "This is one small glass. Its step scatters from glass to glass by 0.6 to 1.2 V, depending on the layer, so only the mean of many is a prediction. A state's shares are as the DFT code divides it among the atoms, and another division would give other shares.", "zero_of_the_shifts": "The blank only adds HfO₂ to HfO₂, which should shift nothing, yet its vacuum step lies 0.26 ± 0.05 V from that of the stack with no layer, for an unknown cause. So the zero of these shifts is unsure by about that much, and those from the blank were mostly more negative than the measured ones. This layer's mean shift is negative from the blank and positive from the stack with no layer, so the calculation doesn't show which way it moves a threshold.", "threshold_shift_of_all_cells_V": {"mean": -0.062, "standard_error": 0.065, "cells": 127, "mean_from_the_stack_with_no_layer": 0.209}, "r2SCAN": {"vacuum_step_hafnia_less_silica_eV": -1.624, "slab_gap_eV": 4.276, "highest_filled_state_shares": {"Si": 0.0, "O": 0.95, "Hf": 0.02, "Sc": 0.02}, "lowest_empty_state_shares": {"Si": 0.0, "O": 0.31, "Hf": 0.18, "Sc": 0.52}, "threshold_shift_V": 0.008, "largest_force_left_eV_per_angstrom": 0.092, "dopants": {"Sc": {"effective_coordination_number": 4.91, "oxygen_bond_angstrom": 2.072, "share_of_its_oxygens_on_Si": 0.22, "share_of_its_oxygens_on_Hf": 0.74}}, "Si_O_Si_bridges": 45, "oxygens_on_one_Si": 6, "O_O_bonds": 0}, "structure_from_the_learned_potentials": {"cell_angstrom": [10.5, 10.5, 29.0], "elements": "Si O Si O O O O O O Si O O O O Si Si O Si O Si O O O O Si O Si Si O O Si O O Si Si Si O O O Si O Si O O O Si Si Si Si O O O O O O O O O O O Si Si O O Si O O Si O O O O Hf O O O O O O O O O O O Hf Hf Hf O Hf O O O O O Hf Hf O O Hf O Hf O O O Hf O O O O Hf Hf O O Hf O O O O Hf Hf O O Hf Hf O O Hf O O Hf O O O Hf Hf O O O Hf O Hf O Hf O O O Sc Sc Sc O O O O Sc O O O O Sc O O Sc Sc Sc", "tags": "11101010110010101110000110000110000010011010110111100110111000100001110011112122211211121222111221212222121122212221211121121112211112211221222211111111111111111111", "positions_angstrom": [[3.801, 9.497, 11.309], [8.7, 3.085, 11.14], [0.782, 8.462, 11.216], [9.895, 1.526, 6.327], [5.63, 0.281, 14.588], [2.95, 8.216, 5.605], [10.074, 9.295, 11.877], [3.954, 6.67, 9.03], [7.901, 0.151, 16.151], [9.638, 1.915, 11.689], [7.539, 0.433, 5.559], [5.524, 9.154, 5.53], [1.096, 7.112, 12.051], [8.316, 4.594, 7.971], [8.536, 9.843, 11.694], [4.426, 3.384, 8.853], [3.076, 2.414, 12.735], [6.986, 5.28, 8.83], [2.066, 2.4, 10.456], [0.412, 2.685, 6.87], [1.203, 8.597, 7.516], [1.874, 0.763, 8.494], [1.94, 2.366, 6.454], [6.386, 6.873, 8.633], [8.536, 4.68, 11.434], [10.326, 4.081, 6.305], [7.068, 9.426, 6.0], [8.041, 10.284, 8.6], [0.317, 2.795, 8.499], [4.851, 8.668, 10.345], [1.666, 3.188, 13.136], [9.375, 7.399, 7.55], [2.1, 6.208, 7.099], [9.219, 7.242, 5.933], [4.06, 9.236, 6.26], [2.875, 1.327, 7.304], [9.958, 5.326, 11.032], [3.12, 4.274, 8.524], [8.546, 5.795, 5.608], [4.618, 9.491, 14.414], [4.037, 9.287, 12.906], [1.636, 7.568, 6.326], [7.565, 9.02, 12.628], [5.764, 4.244, 8.5], [7.425, 5.234, 10.387], [3.471, 2.074, 11.196], [8.265, 1.59, 6.436], [5.01, 7.842, 8.916], [0.993, 5.664, 11.312], [4.54, 3.027, 10.442], [7.882, 10.003, 10.182], [0.289, 7.352, 5.4], [3.415, 0.221, 6.261], [8.238, 4.928, 12.99], [10.352, 1.132, 10.434], [9.588, 9.929, 8.264], [5.652, 8.246, 14.697], [4.016, 0.575, 11.02], [8.665, 0.828, 12.389], [7.849, 1.303, 8.014], [10.303, 8.498, 8.314], [2.657, 5.803, 8.574], [1.654, 5.801, 9.84], [7.112, 9.356, 7.632], [8.732, 4.411, 6.427], [4.313, 8.902, 7.811], [8.168, 8.371, 5.399], [1.004, 1.722, 9.472], [0.269, 2.423, 12.725], [0.12, 8.041, 9.8], [4.19, 2.051, 7.95], [7.878, 3.098, 5.934], [0.816, 10.09, 18.148], [4.384, 2.739, 16.048], [0.72, 5.948, 19.904], [8.126, 7.811, 15.424], [0.722, 4.283, 23.6], [4.265, 0.807, 19.939], [4.223, 4.284, 23.6], [0.723, 9.532, 23.601], [9.475, 1.874, 21.591], [0.928, 7.92, 15.539], [1.638, 3.167, 14.734], [7.723, 9.531, 23.6], [7.675, 9.911, 18.172], [4.406, 4.316, 17.339], [5.875, 7.261, 19.495], [4.224, 9.532, 23.6], [2.48, 7.34, 19.48], [5.974, 9.849, 21.781], [5.972, 1.876, 21.591], [9.474, 9.849, 21.78], [7.73, 8.474, 19.623], [2.644, 0.872, 17.967], [0.68, 4.771, 18.085], [2.472, 8.382, 23.171], [4.22, 7.092, 23.538], [4.131, 6.073, 19.956], [9.474, 3.132, 23.173], [5.938, 0.679, 17.858], [4.224, 5.717, 22.07], [7.725, 4.282, 23.601], [7.726, 7.09, 23.541], [4.225, 1.842, 23.548], [9.515, 7.464, 19.552], [2.473, 4.601, 21.782], [4.264, 8.541, 19.62], [2.467, 8.792, 17.869], [9.474, 4.596, 21.778], [5.974, 3.132, 23.174], [9.474, 8.381, 23.172], [7.603, 0.674, 19.888], [0.723, 7.09, 23.545], [4.225, 0.47, 22.075], [2.468, 7.128, 21.587], [0.766, 3.305, 19.574], [0.724, 1.841, 23.546], [0.705, 0.789, 16.334], [7.725, 4.721, 18.215], [9.797, 7.162, 16.205], [2.475, 1.879, 21.593], [4.286, 3.305, 19.244], [9.511, 2.194, 19.535], [2.473, 3.134, 23.175], [9.585, 8.718, 17.741], [0.734, 8.559, 19.686], [2.575, 2.21, 19.479], [5.975, 4.599, 21.783], [5.974, 7.125, 21.589], [5.991, 2.072, 19.434], [7.731, 5.949, 19.922], [0.798, 0.766, 19.859], [7.752, 3.239, 19.698], [7.725, 0.467, 22.073], [0.723, 5.719, 22.071], [7.526, 5.367, 16.19], [5.931, 5.784, 18.081], [7.724, 1.84, 23.543], [0.725, 0.469, 22.074], [10.301, 5.249, 15.807], [7.726, 5.716, 22.071], [9.477, 7.124, 21.589], [5.973, 8.382, 23.171], [2.475, 9.853, 21.784], [7.981, 2.636, 15.274], [2.336, 3.551, 17.549], [9.384, 1.576, 16.3], [7.353, 9.392, 14.508], [8.659, 4.475, 14.839], [6.295, 3.27, 17.625], [1.672, 4.614, 12.35], [9.463, 6.093, 18.039], [2.054, 6.256, 17.756], [2.701, 7.587, 16.181], [6.08, 8.476, 17.663], [9.395, 0.723, 18.164], [2.211, 9.215, 11.018], [4.265, 6.032, 16.162], [6.24, 1.747, 15.954], [3.536, 9.446, 15.605], [9.472, 3.381, 17.725], [2.406, 2.029, 16.111], [6.183, 6.93, 16.182], [4.218, 9.951, 18.236]]}, "structure_after_r2SCAN": {"cell_angstrom": [10.5, 10.5, 29.0], "elements": "Si O Si O O O O O O Si O O O O Si Si O Si O Si O O O O Si O Si Si O O Si O O Si Si Si O O O Si O Si O O O Si Si Si Si O O O O O O O O O O O Si Si O O Si O O Si O O O O Hf O O O O O O O O O O O Hf Hf Hf O Hf O O O O O Hf Hf O O Hf O Hf O O O Hf O O O O Hf Hf O O Hf O O O O Hf Hf O O Hf Hf O O Hf O O Hf O O O Hf Hf O O O Hf O Hf O Hf O O O Sc Sc Sc O O O O Sc O O O O Sc O O Sc Sc Sc", "tags": "11101010110010101110000110000110000010011010110111100110111000100001110011112122211211121222111221212222121122212221211121121112211112211221222211111111111111111111", "positions_angstrom": [[3.774, 9.467, 11.213], [8.642, 3.08, 11.027], [0.793, 8.458, 11.16], [9.895, 1.526, 6.327], [5.53, 0.056, 14.454], [2.95, 8.216, 5.605], [10.146, 9.355, 11.84], [3.954, 6.67, 9.03], [7.799, -0.095, 15.964], [9.581, 1.927, 11.61], [7.539, 0.433, 5.559], [5.524, 9.154, 5.53], [1.105, 7.123, 12.017], [8.316, 4.594, 7.971], [8.584, 9.833, 11.66], [4.426, 3.384, 8.853], [3.01, 2.381, 12.715], [6.981, 5.288, 8.796], [2.064, 2.403, 10.436], [0.412, 2.685, 6.87], [1.203, 8.597, 7.516], [1.874, 0.763, 8.494], [1.94, 2.366, 6.454], [6.378, 6.868, 8.564], [8.503, 4.669, 11.373], [10.326, 4.081, 6.305], [7.068, 9.426, 6.0], [8.041, 10.284, 8.6], [0.317, 2.795, 8.499], [4.88, 8.67, 10.303], [1.607, 3.183, 13.092], [9.375, 7.399, 7.55], [2.1, 6.208, 7.099], [9.219, 7.242, 5.933], [4.06, 9.236, 6.26], [2.875, 1.327, 7.304], [9.95, 5.307, 11.064], [3.12, 4.274, 8.524], [8.546, 5.795, 5.608], [4.513, 9.282, 14.296], [3.901, 9.162, 12.801], [1.636, 7.568, 6.326], [7.662, 8.906, 12.543], [5.764, 4.244, 8.5], [7.419, 5.291, 10.347], [3.458, 2.061, 11.185], [8.265, 1.59, 6.436], [5.02, 7.83, 8.884], [0.987, 5.664, 11.302], [4.534, 3.016, 10.443], [7.888, 9.999, 10.173], [0.289, 7.352, 5.4], [3.415, 0.221, 6.261], [8.127, 4.866, 12.914], [10.342, 1.13, 10.404], [9.588, 9.929, 8.264], [5.522, 8.009, 14.5], [3.996, 0.558, 11.014], [8.643, 0.829, 12.335], [7.849, 1.303, 8.014], [10.303, 8.498, 8.314], [2.657, 5.803, 8.574], [1.645, 5.796, 9.832], [7.112, 9.356, 7.632], [8.732, 4.411, 6.427], [4.313, 8.902, 7.811], [8.168, 8.371, 5.399], [1.002, 1.72, 9.459], [0.178, 2.5, 12.649], [0.068, 7.998, 9.793], [4.19, 2.051, 7.95], [7.878, 3.098, 5.934], [0.688, 9.868, 17.95], [4.251, 2.494, 15.873], [0.579, 5.738, 19.686], [7.984, 7.544, 15.261], [0.579, 4.084, 23.382], [4.128, 0.59, 19.718], [4.08, 4.085, 23.382], [0.58, 9.333, 23.382], [9.332, 1.675, 21.373], [0.794, 7.741, 15.341], [1.533, 3.103, 14.683], [7.58, 9.332, 23.382], [7.543, 9.686, 17.98], [4.272, 4.083, 17.154], [5.735, 7.052, 19.271], [4.081, 9.333, 23.382], [2.338, 7.124, 19.264], [5.831, 9.65, 21.562], [5.829, 1.677, 21.373], [9.331, 9.65, 21.562], [7.599, 8.265, 19.427], [2.512, 0.65, 17.752], [0.539, 4.549, 17.859], [2.33, 8.182, 22.953], [4.077, 6.893, 23.32], [3.979, 5.859, 19.727], [9.331, 2.933, 22.955], [5.813, 0.45, 17.641], [4.081, 5.518, 21.852], [7.582, 4.084, 23.383], [7.583, 6.891, 23.323], [4.082, 1.643, 23.329], [9.378, 7.246, 19.343], [2.33, 4.402, 21.564], [4.127, 8.328, 19.391], [2.314, 8.56, 17.672], [9.331, 4.397, 21.56], [5.831, 2.933, 22.956], [9.331, 8.182, 22.954], [7.467, 0.458, 19.674], [0.58, 6.891, 23.326], [4.082, 0.271, 21.857], [2.325, 6.928, 21.369], [0.622, 3.096, 19.362], [0.581, 1.642, 23.328], [0.591, 0.559, 16.118], [7.587, 4.492, 18.023], [9.674, 6.96, 16.021], [2.332, 1.68, 21.374], [4.163, 3.087, 19.053], [9.378, 1.984, 19.319], [2.33, 2.935, 22.957], [9.455, 8.498, 17.539], [0.591, 8.354, 19.486], [2.437, 1.997, 19.261], [5.832, 4.4, 21.564], [5.831, 6.926, 21.37], [5.85, 1.845, 19.222], [7.59, 5.742, 19.712], [0.674, 0.56, 19.644], [7.614, 3.022, 19.5], [7.582, 0.268, 21.855], [0.58, 5.52, 21.853], [7.361, 5.091, 16.002], [5.791, 5.554, 17.885], [7.581, 1.641, 23.324], [0.582, 0.27, 21.856], [10.18, 5.041, 15.654], [7.583, 5.517, 21.853], [9.334, 6.926, 21.371], [5.83, 8.183, 22.952], [2.332, 9.654, 21.565], [7.875, 2.399, 15.098], [2.222, 3.319, 17.386], [9.27, 1.32, 16.091], [7.236, 9.154, 14.388], [8.556, 4.236, 14.693], [6.161, 3.037, 17.429], [1.682, 4.629, 12.35], [9.309, 5.872, 17.838], [1.894, 6.041, 17.528], [2.554, 7.351, 15.983], [5.955, 8.243, 17.457], [9.269, 0.496, 17.962], [2.207, 9.184, 10.848], [4.125, 5.795, 15.971], [6.123, 1.544, 15.775], [3.465, 9.231, 15.516], [9.332, 3.157, 17.516], [2.294, 1.8, 15.918], [6.036, 6.659, 15.973], [4.083, 9.72, 17.982]]}, "run_times": ["melt and quench of 2 cells with the learned potential PET-MAD, 64 runs (164 atoms): 3,988 to 5,623 s each on 4 vCPUs (AMD EPYC).", "r²SCAN relaxation, 127 runs (164 atoms): 100 to 1,087 s each on 16 vCPUs (AMD EPYC, Intel Xeon).", "HSE06 single point, 4 runs (164 atoms): 388 to 533 s each on 16 vCPUs (AMD EPYC)."]}